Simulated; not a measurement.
{"material": "amorphous Ta₀.₆Zn₀.₄O₁.₉ on InAs", "family": "amorphous insulators on silicon, germanium and other cubic channels", "design": {"channel": "InAs", "host": "Ta", "guest": "Zn", "share": 0.4, "nitrogen": 0}, "what": "one periodic stack of amorphous Ta₀.₆Zn₀.₄O₁.₉ and InAs(001), with two interfaces", "formula": "In48Ta34Zn23As40O120", "method": "A stack is periodic, with two abrupt interfaces on InAs(001), and has no native oxide, interlayer, hydrogen or fixed charge. Both of the channel's faces end in In. The insulator has just enough extra anions to take the electrons of the faces' cut bonds. The insulator was melted and quenched between the faces by the learned potential PET-MAD, with every mass set to 25 u, under restraints that keep the channel whole, its back bonds free of anions, the anions apart and the film unpolarised. Then r²SCAN relaxed it for up to about eight steps at one k-point, with the channel's inner planes held, and lined up the two sides by the potentials at their atoms. The insulator's edges are medians over 6 cells of the glass alone, which PET-MAD quenched and r²SCAN relaxed. They are from PBE0 with 1/ε∞ of exact exchange, in one snapshot of PET-MAD's zero-point and 300 K vibrations. The channel's edges are HSE06's at r²SCAN's lattice, with the valence edge raised as spin–orbit coupling raises r²SCAN's. The code is our DFT code, but for the channel's lattice and spin–orbit shift and the glass's ε∞, which are VASP's.", "check_against_measurements": {"summary": "This method failed its check, against internal photoemission from one group on 12 channels and photoemission from seven groups on silicon. Between channels, a change in the insulator's conduction edge over the channel's valence edge was 0.68 eV off (root mean square), where 0.5 was allowed and predicting no change gives 0.70. A change of insulator was 0.69 eV off for electrons, against 0.64, and 0.87 for holes, against 0.92. Without silica, both were about twice as far off as predicting no change. Against internal photoemission, the conduction edges of insulators other than silica lay 0.5 eV too low on silicon, on average, and 0.5 eV too high on germanium. Barriers for holes were 0.7 eV too high on average, and Al₂O₃'s and HfO₂'s on silicon 0.9 to 2.3 eV too high. Nine of the alloy channels weren't compared, SiGe among them. The channel's gap, which the barrier for electrons subtracts, is unchecked, as are the density, the permittivity and the bonds.", "properties": {}}, "caveats": ["The potential feels no long-range field, and it sets where the ions near the interface end up, and so the interface's dipole. Melting eight pairs again in r²SCAN moved their mean barriers by up to 0.7 eV, and the standard errors leave that out.", "A stack has a gap if r²SCAN gives it over 0.3 eV at its one k-point. The others are averaged in, and the mean is unsound if they are the majority.", "By our own rule, a cell is partly crystallised if its cations' strongest Bragg peak is over half a perfect crystal's. Glassy ones have 0.15 to 0.4 of it, and some lie between.", "The hybrid's gaps of these glasses can miss those of real films by about 2 eV either way. Silica's is 9.9 eV against a measured 8.9 (Afanas'ev and Stesmans, 2000)."], "this_stack": {"electron_barrier_ev": 3.052, "hole_barrier_ev": 2.422, "r2scan_gap_at_one_k_point_ev": 1.276}, "mean_of_all_stacks": {"electron_barrier_ev": 2.693, "hole_barrier_ev": 2.781, "percent_with_a_gap": 100.0}, "partly_crystallised": false, "strongest_bragg_peak_of_the_cations": 0.166, "mean_atom_of_the_channel_faces": {"bonds_to_insulator_anions": 2.5, "bonds_to_insulator_cations": 0.125, "bonds_along_the_face": 0.0, "share_with_under_four_bonds": 0.0}, "largest_force_left_ev_angstrom": 0.414, "quench_ps": 14.7, "structure_from_learned_potential": {"lattice_angstrom": [[12.219, 0.0, 0.0], [0.0, 12.219, 0.0], [0.0, 0.0, 34.682]], "sites_fractional": [["In", 0.0201, 0.0117, 0.4317], ["In", 0.2464, 0.2389, 0.4402], ["In", 0.0395, 0.5339, 0.442], ["In", 0.2532, 0.7753, 0.4401], ["In", 0.5191, 0.0084, 0.4475], ["In", 0.7758, 0.2847, 0.4369], ["In", 0.544, 0.522, 0.4395], ["In", 0.7477, 0.7553, 0.4394], ["As", 0.1329, 0.381, 0.3993], ["As", 0.3966, 0.1355, 0.3967], ["As", 0.1292, 0.875, 0.3892], ["As", 0.3857, 0.6333, 0.4022], ["As", 0.6355, 0.3845, 0.392], ["As", 0.8829, 0.1406, 0.395], ["As", 0.6275, 0.8832, 0.3963], ["As", 0.89, 0.6351, 0.3994], ["In", 0.0082, 0.2591, 0.3509], ["In", 0.2636, 0.0123, 0.353], ["In", 0.0014, 0.7512, 0.3497], ["In", 0.2618, 0.5072, 0.3547], ["In", 0.5067, 0.258, 0.3506], ["In", 0.7549, 0.0073, 0.3527], ["In", 0.5033, 0.7535, 0.353], ["In", 0.7625, 0.5117, 0.3518], ["As", 0.125, 0.125, 0.3083], ["As", 0.375, 0.375, 0.3083], ["As", 0.125, 0.625, 0.3083], ["As", 0.375, 0.875, 0.3083], ["As", 0.625, 0.125, 0.3083], ["As", 0.875, 0.375, 0.3083], ["As", 0.625, 0.625, 0.3083], ["As", 0.875, 0.875, 0.3083], ["In", 0.0, 0.0, 0.2642], ["In", 0.25, 0.25, 0.2642], ["In", 0.0, 0.5, 0.2642], ["In", 0.25, 0.75, 0.2642], ["In", 0.5, 0.0, 0.2642], ["In", 0.75, 0.25, 0.2642], ["In", 0.5, 0.5, 0.2642], ["In", 0.75, 0.75, 0.2642], ["As", 0.125, 0.375, 0.2202], ["As", 0.375, 0.125, 0.2202], ["As", 0.125, 0.875, 0.2202], ["As", 0.375, 0.625, 0.2202], ["As", 0.625, 0.375, 0.2202], ["As", 0.875, 0.125, 0.2202], ["As", 0.625, 0.875, 0.2202], ["As", 0.875, 0.625, 0.2202], ["In", 0.0, 0.25, 0.1762], ["In", 0.25, 0.0, 0.1762], ["In", 0.0, 0.75, 0.1762], ["In", 0.25, 0.5, 0.1762], ["In", 0.5, 0.25, 0.1762], ["In", 0.75, 0.0, 0.1762], ["In", 0.5, 0.75, 0.1762], ["In", 0.75, 0.5, 0.1762], ["As", 0.125, 0.125, 0.1321], ["As", 0.375, 0.375, 0.1321], ["As", 0.125, 0.625, 0.1321], ["As", 0.375, 0.875, 0.1321], ["As", 0.625, 0.125, 0.1321], ["As", 0.875, 0.375, 0.1321], ["As", 0.625, 0.625, 0.1321], ["As", 0.875, 0.875, 0.1321], ["In", 0.0058, 0.9916, 0.0871], ["In", 0.2527, 0.2457, 0.0904], ["In", 0.9938, 0.5061, 0.0893], ["In", 0.2496, 0.7519, 0.0878], ["In", 0.498, 0.0001, 0.0883], ["In", 0.7542, 0.2463, 0.0884], ["In", 0.5128, 0.4881, 0.0902], ["In", 0.7579, 0.7457, 0.0874], ["As", 0.1144, 0.3657, 0.0519], ["As", 0.3878, 0.1403, 0.0464], ["As", 0.1331, 0.8734, 0.0382], ["As", 0.3858, 0.6189, 0.0512], ["As", 0.6355, 0.3716, 0.0422], ["As", 0.8748, 0.116, 0.0453], ["As", 0.624, 0.8698, 0.0441], ["As", 0.8923, 0.6362, 0.0415], ["In", 0.0115, 0.2333, 0.0029], ["In", 0.2572, 0.0233, 0.0035], ["In", 0.9992, 0.7747, 0.9864], ["In", 0.2599, 0.4812, 0.0175], ["In", 0.4895, 0.2833, 0.9942], ["In", 0.7127, 0.0279, 0.0044], ["In", 0.5326, 0.7082, 0.0062], ["In", 0.772, 0.4979, 0.0019], ["O", 0.2769, 0.4081, 0.9111], ["Zn", 0.5704, 0.5221, 0.9385], ["Ta", 0.302, 0.668, 0.771], ["O", 0.8843, 0.7101, 0.5994], ["Ta", 0.1716, 0.8666, 0.5415], ["O", 0.5515, 0.9233, 0.9291], ["O", 0.3954, 0.0172, 0.8853], ["Ta", 0.4107, 0.9501, 0.5803], ["Zn", 0.3617, 0.0869, 0.7602], ["O", 0.3427, 0.3834, 0.5969], ["O", 0.0526, 0.7594, 0.6476], ["Zn", 0.3867, 0.1809, 0.537], ["Zn", 0.147, 0.6982, 0.684], ["Zn", 0.5203, 0.6924, 0.5746], ["O", 0.1336, 0.337, 0.5529], ["O", 0.6423, 0.6464, 0.6807], ["O", 0.7507, 0.5154, 0.6258], ["O", 0.033, 0.8453, 0.5637], ["O", 0.9768, 0.9388, 0.9667], ["Ta", 0.0885, 0.0491, 0.7838], ["Zn", 0.9435, 0.9314, 0.8505], ["O", 0.1975, 0.6135, 0.8835], ["O", 0.2444, 0.8947, 0.5923], ["O", 0.9763, 0.5024, 0.6296], ["O", 0.0344, 0.1261, 0.7425], ["O", 0.3026, 0.3489, 0.6768], ["Ta", 0.2404, 0.2719, 0.9462], ["Ta", 0.4087, 0.8382, 0.9242], ["Zn", 0.2389, 0.8723, 0.7346], ["O", 0.488, 0.3008, 0.5397], ["Zn", 0.8324, 0.1536, 0.5676], ["O", 0.4395, 0.7257, 0.956], ["O", 0.0618, 0.3221, 0.7065], ["O", 0.2621, 0.1671, 0.581], ["O", 0.3308, 0.5461, 0.7406], ["Ta", 0.9349, 0.2514, 0.7178], ["O", 0.5721, 0.3443, 0.864], ["Zn", 0.431, 0.3812, 0.8912], ["O", 0.9107, 0.0014, 0.4754], ["Zn", 0.8747, 0.4928, 0.6729], ["O", 0.9184, 0.2925, 0.7719], ["O", 0.7743, 0.1397, 0.6204], ["O", 0.3243, 0.5057, 0.5187], ["Zn", 0.191, 0.2401, 0.7052], ["O", 0.8191, 0.4145, 0.8223], ["O", 0.5087, 0.858, 0.7909], ["Zn", 0.6704, 0.3784, 0.7257], ["O", 0.6202, 0.3172, 0.7757], ["O", 0.3753, 0.2633, 0.8549], ["Ta", 0.1925, 0.5737, 0.5186], ["Ta", 0.6249, 0.3014, 0.5148], ["O", 0.2262, 0.573, 0.6712], ["O", 0.3987, 0.0599, 0.8136], ["O", 0.7846, 0.5696, 0.5435], ["O", 0.6439, 0.2187, 0.4711], ["Zn", 0.0431, 0.743, 0.7782], ["O", 0.3556, 0.9168, 0.4513], ["O", 0.5642, 0.112, 0.9842], ["O", 0.0558, 0.8119, 0.8602], ["Ta", 0.0763, 0.4281, 0.5937], ["Zn", 0.4315, 0.4516, 0.5574], ["O", 0.1763, 0.6351, 0.466], ["Ta", 0.4902, 0.07, 0.9382], ["O", 0.0474, 0.6586, 0.9408], ["O", 0.1813, 0.1202, 0.8259], ["O", 0.9134, 0.6596, 0.7873], ["O", 0.5338, 0.3659, 0.9408], ["O", 0.2956, 0.8606, 0.8334], ["O", 0.7871, 0.3091, 0.9107], ["O", 0.07, 0.9754, 0.6252], ["O", 0.1737, 0.0782, 0.447], ["O", 0.0232, 0.0259, 0.8894], ["O", 0.2633, 0.813, 0.9078], ["O", 0.3785, 0.9895, 0.6328], ["O", 0.1066, 0.3553, 0.9471], ["O", 0.8157, 0.5008, 0.9421], ["O", 0.4501, 0.5541, 0.6548], ["Zn", 0.7478, 0.5292, 0.4925], ["O", 0.3252, 0.3466, 0.9864], ["Zn", 0.6798, 0.9865, 0.8931], ["Ta", 0.109, 0.1894, 0.536], ["Zn", 0.6388, 0.2755, 0.9095], ["O", 0.6069, 0.4416, 0.4938], ["O", 0.1497, 0.0307, 0.5289], ["Ta", 0.3486, 0.4984, 0.6869], ["Ta", 0.8531, 0.5594, 0.5896], ["O", 0.0642, 0.4909, 0.4997], ["O", 0.8312, 0.9581, 0.8916], ["Ta", 0.7914, 0.9512, 0.5029], ["O", 0.487, 0.0982, 0.7255], ["Ta", 0.7361, 0.6576, 0.7202], ["O", 0.2247, 0.0094, 0.759], ["Ta", 0.4459, 0.9167, 0.834], ["Ta", 0.1545, 0.5168, 0.9227], ["O", 0.9642, 0.1158, 0.8176], ["O", 0.8175, 0.8807, 0.8174], ["O", 0.1579, 0.7237, 0.7393], ["Zn", 0.8299, 0.7223, 0.8284], ["Ta", 0.9186, 0.3494, 0.929], ["O", 0.0009, 0.1655, 0.5762], ["Ta", 0.8916, 0.2539, 0.8243], ["O", 0.671, 0.0147, 0.769], ["O", 0.173, 0.8742, 0.4853], ["O", 0.9386, 0.4301, 0.5652], ["O", 0.2132, 0.5603, 0.9683], ["O", 0.9017, 0.3597, 0.9837], ["O", 0.8507, 0.7317, 0.9571], ["O", 0.4147, 0.09, 0.4866], ["Ta", 0.2923, 0.2655, 0.6217], ["O", 0.6143, 0.239, 0.702], ["O", 0.3634, 0.782, 0.7469], ["O", 0.8485, 0.6604, 0.8762], ["Ta", 0.6748, 0.8791, 0.797], ["Zn", 0.8496, 0.5219, 0.7846], ["O", 0.801, 0.1354, 0.716], ["Ta", 0.8174, 0.0634, 0.6609], ["O", 0.866, 0.9246, 0.6438], ["O", 0.4852, 0.3987, 0.7098], ["O", 0.4774, 0.0724, 0.5648], ["Ta", 0.9714, 0.8376, 0.6154], ["O", 0.6731, 0.006, 0.6804], ["Zn", 0.0539, 0.1525, 0.6281], ["Zn", 0.9496, 0.3761, 0.5107], ["Ta", 0.3139, 0.1325, 0.8569], ["Ta", 0.6447, 0.0927, 0.7225], ["O", 0.1851, 0.684, 0.8099], ["Ta", 0.8978, 0.624, 0.9236], ["O", 0.1463, 0.549, 0.5734], ["O", 0.2196, 0.7194, 0.5371], ["O", 0.9491, 0.1521, 0.6695], ["Zn", 0.5953, 0.5557, 0.6348], ["Zn", 0.0729, 0.1632, 0.8738], ["O", 0.9759, 0.289, 0.8697], ["O", 0.7973, 0.8006, 0.4945], ["O", 0.5098, 0.8352, 0.5788], ["O", 0.3872, 0.1888, 0.9431], ["Ta", 0.6629, 0.3693, 0.822], ["O", 0.2503, 0.1993, 0.5014], ["O", 0.8711, 0.6348, 0.6982], ["O", 0.5384, 0.5511, 0.5795], ["O", 0.4255, 0.2117, 0.648], ["O", 0.6619, 0.625, 0.4601], ["O", 0.7072, 0.7837, 0.7528], ["O", 0.1357, 0.3171, 0.6279], ["O", 0.9976, 0.4843, 0.908], ["O", 0.4679, 0.7903, 0.873], ["O", 0.7711, 0.054, 0.9514], ["O", 0.6103, 0.5199, 0.8199], ["O", 0.0374, 0.9078, 0.7871], ["Ta", 0.1932, 0.7605, 0.8602], ["O", 0.331, 0.9286, 0.5312], ["O", 0.7479, 0.2228, 0.8339], ["O", 0.7468, 0.2722, 0.5445], ["Ta", 0.2758, 0.0179, 0.485], ["O", 0.6568, 0.7327, 0.8299], ["O", 0.3242, 0.2218, 0.7338], ["Ta", 0.4474, 0.2531, 0.6997], ["O", 0.514, 0.5644, 0.8894], ["O", 0.5918, 0.1272, 0.9036], ["O", 0.9598, 0.1883, 0.9421], ["O", 0.6041, 0.9507, 0.8448], ["Ta", 0.9164, 0.0324, 0.9312], ["O", 0.8122, 0.0031, 0.5521], ["O", 0.8426, 0.41, 0.4715], ["O", 0.2028, 0.1304, 0.6592], ["O", 0.3674, 0.9611, 0.96], ["O", 0.4106, 0.6411, 0.812], ["Ta", 0.2222, 0.9787, 0.6417], ["O", 0.1719, 0.1652, 0.9807], ["O", 0.2152, 0.1797, 0.8998], ["O", 0.8336, 0.3631, 0.7013], ["O", 0.6273, 0.5865, 0.9825], ["O", 0.6564, 0.9919, 0.4833], ["O", 0.7245, 0.5229, 0.7474], ["Ta", 0.5375, 0.6392, 0.843], ["O", 0.0112, 0.2301, 0.4992], ["O", 0.2202, 0.8803, 0.6806]]}, "structure_after_r2scan": {"lattice_angstrom": [[12.219, 0.0, 0.0], [0.0, 12.219, 0.0], [0.0, 0.0, 34.682]], "sites_fractional": [["In", 0.021, 0.9966, 0.4415], ["In", 0.2368, 0.2388, 0.4439], ["In", 0.0178, 0.5211, 0.4406], ["In", 0.2263, 0.762, 0.4358], ["In", 0.5416, 0.0433, 0.4511], ["In", 0.7709, 0.2783, 0.4349], ["In", 0.5336, 0.5157, 0.436], ["In", 0.7356, 0.7524, 0.4382], ["As", 0.1266, 0.3761, 0.3993], ["As", 0.3909, 0.1371, 0.3994], ["As", 0.1169, 0.8801, 0.3874], ["As", 0.377, 0.6297, 0.401], ["As", 0.6318, 0.3791, 0.3904], ["As", 0.8842, 0.127, 0.3995], ["As", 0.619, 0.8919, 0.3992], ["As", 0.8809, 0.6351, 0.3985], ["In", 0.0017, 0.2511, 0.3528], ["In", 0.2623, 0.0116, 0.354], ["In", 0.9969, 0.7475, 0.3492], ["In", 0.2564, 0.5021, 0.3546], ["In", 0.5009, 0.252, 0.3506], ["In", 0.7542, 0.0049, 0.354], ["In", 0.5006, 0.7536, 0.3542], ["In", 0.7596, 0.5096, 0.3515], ["As", 0.125, 0.125, 0.3083], ["As", 0.375, 0.375, 0.3083], ["As", 0.125, 0.625, 0.3083], ["As", 0.375, 0.875, 0.3083], ["As", 0.625, 0.125, 0.3083], ["As", 0.875, 0.375, 0.3083], ["As", 0.625, 0.625, 0.3083], ["As", 0.875, 0.875, 0.3083], ["In", 0.0, 0.0, 0.2642], ["In", 0.25, 0.25, 0.2642], ["In", 0.0, 0.5, 0.2642], ["In", 0.25, 0.75, 0.2642], ["In", 0.5, 0.0, 0.2642], ["In", 0.75, 0.25, 0.2642], ["In", 0.5, 0.5, 0.2642], ["In", 0.75, 0.75, 0.2642], ["As", 0.125, 0.375, 0.2202], ["As", 0.375, 0.125, 0.2202], ["As", 0.125, 0.875, 0.2202], ["As", 0.375, 0.625, 0.2202], ["As", 0.625, 0.375, 0.2202], ["As", 0.875, 0.125, 0.2202], ["As", 0.625, 0.875, 0.2202], ["As", 0.875, 0.625, 0.2202], ["In", 0.0, 0.25, 0.1762], ["In", 0.25, 0.0, 0.1762], ["In", 0.0, 0.75, 0.1762], ["In", 0.25, 0.5, 0.1762], ["In", 0.5, 0.25, 0.1762], ["In", 0.75, 0.0, 0.1762], ["In", 0.5, 0.75, 0.1762], ["In", 0.75, 0.5, 0.1762], ["As", 0.125, 0.125, 0.1321], ["As", 0.375, 0.375, 0.1321], ["As", 0.125, 0.625, 0.1321], ["As", 0.375, 0.875, 0.1321], ["As", 0.625, 0.125, 0.1321], ["As", 0.875, 0.375, 0.1321], ["As", 0.625, 0.625, 0.1321], ["As", 0.875, 0.875, 0.1321], ["In", 0.0028, 0.9928, 0.0862], ["In", 0.2488, 0.2489, 0.0896], ["In", 0.9925, 0.5072, 0.0883], ["In", 0.245, 0.7548, 0.087], ["In", 0.4959, 0.0006, 0.0873], ["In", 0.7528, 0.2479, 0.0879], ["In", 0.5094, 0.4908, 0.0895], ["In", 0.7541, 0.7478, 0.0862], ["As", 0.1063, 0.3627, 0.0499], ["As", 0.3788, 0.1363, 0.0451], ["As", 0.1203, 0.8677, 0.036], ["As", 0.3775, 0.6174, 0.0501], ["As", 0.6271, 0.3681, 0.0416], ["As", 0.8703, 0.1163, 0.0438], ["As", 0.6161, 0.8662, 0.0415], ["As", 0.8832, 0.6328, 0.0394], ["In", 0.0027, 0.2324, 0.999], ["In", 0.2427, 0.0201, 0.003], ["In", 0.9809, 0.7659, 0.9833], ["In", 0.2538, 0.4768, 0.0158], ["In", 0.4807, 0.2761, 0.9939], ["In", 0.7048, 0.0287, 0.0038], ["In", 0.518, 0.7057, 0.0028], ["In", 0.7552, 0.4972, 0.0], ["O", 0.2603, 0.3951, 0.9094], ["Zn", 0.5592, 0.5084, 0.9359], ["Ta", 0.2559, 0.6746, 0.7727], ["O", 0.8335, 0.7254, 0.593], ["Ta", 0.1338, 0.8675, 0.537], ["O", 0.5283, 0.909, 0.9265], ["O", 0.3677, 0.9995, 0.8823], ["Ta", 0.3694, 0.9433, 0.5807], ["Zn", 0.3258, 0.0735, 0.7584], ["O", 0.3124, 0.3695, 0.5938], ["O", 0.9958, 0.7719, 0.6412], ["Zn", 0.3575, 0.1825, 0.5371], ["Zn", 0.0902, 0.703, 0.6779], ["Zn", 0.4801, 0.6888, 0.5761], ["O", 0.0903, 0.3369, 0.5522], ["O", 0.6085, 0.6446, 0.6806], ["O", 0.7165, 0.5248, 0.6224], ["O", 0.9974, 0.8451, 0.5589], ["O", 0.9605, 0.9272, 0.9606], ["Ta", 0.0542, 0.0535, 0.7849], ["Zn", 0.9112, 0.9058, 0.8471], ["O", 0.1739, 0.595, 0.8808], ["O", 0.204, 0.8999, 0.5883], ["O", 0.9457, 0.5265, 0.624], ["O", 0.0105, 0.1327, 0.7403], ["O", 0.266, 0.3525, 0.6753], ["Ta", 0.2313, 0.2664, 0.9445], ["Ta", 0.3818, 0.8279, 0.9223], ["Zn", 0.1737, 0.8676, 0.7319], ["O", 0.4694, 0.2965, 0.5367], ["Zn", 0.8087, 0.1354, 0.5684], ["O", 0.4151, 0.7173, 0.9545], ["O", 0.0445, 0.3249, 0.7068], ["O", 0.2132, 0.1641, 0.5826], ["O", 0.2758, 0.5567, 0.7398], ["Ta", 0.909, 0.2708, 0.7155], ["O", 0.5505, 0.3258, 0.8633], ["Zn", 0.4122, 0.3717, 0.8896], ["O", 0.9053, 0.9935, 0.4843], ["Zn", 0.8412, 0.5116, 0.6657], ["O", 0.8913, 0.3297, 0.7706], ["O", 0.7396, 0.1431, 0.6193], ["O", 0.3081, 0.5084, 0.5173], ["Zn", 0.1374, 0.1981, 0.7095], ["O", 0.7676, 0.4166, 0.8215], ["O", 0.4774, 0.8468, 0.7877], ["Zn", 0.5812, 0.3981, 0.7288], ["O", 0.5992, 0.276, 0.771], ["O", 0.3546, 0.2473, 0.8525], ["Ta", 0.1737, 0.573, 0.5164], ["Ta", 0.6036, 0.2852, 0.5108], ["O", 0.1829, 0.5809, 0.6677], ["O", 0.3582, 0.0386, 0.8115], ["O", 0.7469, 0.5711, 0.5396], ["O", 0.6162, 0.2027, 0.465], ["Zn", 0.9934, 0.7055, 0.7743], ["O", 0.3366, 0.894, 0.4485], ["O", 0.5505, 0.1029, 0.9817], ["O", 0.0244, 0.7956, 0.8648], ["Ta", 0.0441, 0.4363, 0.5916], ["Zn", 0.4037, 0.4441, 0.5569], ["O", 0.1581, 0.6248, 0.4622], ["Ta", 0.473, 0.0578, 0.9375], ["O", 0.0288, 0.6393, 0.9402], ["O", 0.1516, 0.1151, 0.8255], ["O", 0.8576, 0.6346, 0.7798], ["O", 0.5221, 0.3531, 0.9399], ["O", 0.2639, 0.829, 0.829], ["O", 0.766, 0.3003, 0.9072], ["O", 0.0262, 0.9822, 0.6194], ["O", 0.1744, 0.0761, 0.4479], ["O", 0.9787, 0.0271, 0.8798], ["O", 0.235, 0.8031, 0.9057], ["O", 0.3328, 0.9808, 0.6329], ["O", 0.0946, 0.3527, 0.9476], ["O", 0.7876, 0.4958, 0.9392], ["O", 0.4135, 0.5478, 0.6585], ["Zn", 0.7387, 0.5198, 0.4886], ["O", 0.3169, 0.3396, 0.9845], ["Zn", 0.6499, 0.9605, 0.8891], ["Ta", 0.0883, 0.1859, 0.5338], ["Zn", 0.62, 0.2561, 0.9084], ["O", 0.6037, 0.4235, 0.4892], ["O", 0.1332, 0.03, 0.5246], ["Ta", 0.2992, 0.5025, 0.6873], ["Ta", 0.8167, 0.5706, 0.5854], ["O", 0.045, 0.4907, 0.4987], ["O", 0.8002, 0.9324, 0.8932], ["Ta", 0.7896, 0.9328, 0.5104], ["O", 0.4562, 0.1164, 0.7298], ["Ta", 0.7025, 0.6524, 0.7203], ["O", 0.1828, 0.0049, 0.7566], ["Ta", 0.4103, 0.8974, 0.8318], ["Ta", 0.1319, 0.5077, 0.9241], ["O", 0.9321, 0.139, 0.8096], ["O", 0.7776, 0.8585, 0.8163], ["O", 0.1005, 0.7238, 0.7353], ["Zn", 0.7796, 0.6935, 0.8238], ["Ta", 0.8966, 0.3383, 0.9265], ["O", 0.9702, 0.1613, 0.5715], ["Ta", 0.8636, 0.2687, 0.823], ["O", 0.6402, 0.0169, 0.7688], ["O", 0.1366, 0.8712, 0.4803], ["O", 0.9057, 0.4401, 0.5625], ["O", 0.2058, 0.5546, 0.9662], ["O", 0.8826, 0.3511, 0.9807], ["O", 0.8364, 0.7238, 0.9522], ["O", 0.401, 0.0817, 0.4865], ["Ta", 0.2499, 0.2644, 0.6223], ["O", 0.5655, 0.2589, 0.6976], ["O", 0.3075, 0.7909, 0.7473], ["O", 0.8289, 0.6463, 0.8717], ["Ta", 0.6399, 0.8787, 0.793], ["Zn", 0.8257, 0.4822, 0.772], ["O", 0.7708, 0.1646, 0.7195], ["Ta", 0.7774, 0.078, 0.6631], ["O", 0.826, 0.9399, 0.6465], ["O", 0.424, 0.4007, 0.7184], ["O", 0.4314, 0.07, 0.566], ["Ta", 0.9168, 0.8559, 0.6093], ["O", 0.6372, 0.0424, 0.6865], ["Zn", 0.0121, 0.1586, 0.6251], ["Zn", 0.9377, 0.3705, 0.5108], ["Ta", 0.2868, 0.12, 0.8562], ["Ta", 0.6159, 0.1323, 0.7302], ["O", 0.1297, 0.6734, 0.8077], ["Ta", 0.8761, 0.6118, 0.9195], ["O", 0.1286, 0.5468, 0.571], ["O", 0.1878, 0.721, 0.5329], ["O", 0.9132, 0.1657, 0.6687], ["Zn", 0.5584, 0.5562, 0.6358], ["Zn", 0.0456, 0.1648, 0.8777], ["O", 0.9547, 0.2931, 0.8665], ["O", 0.7905, 0.7891, 0.4937], ["O", 0.4725, 0.8318, 0.5814], ["O", 0.37, 0.1774, 0.9393], ["Ta", 0.626, 0.3495, 0.8183], ["O", 0.2323, 0.2225, 0.5049], ["O", 0.836, 0.6423, 0.6967], ["O", 0.5026, 0.5477, 0.5811], ["O", 0.3779, 0.2037, 0.649], ["O", 0.6533, 0.6164, 0.4561], ["O", 0.6709, 0.7821, 0.7498], ["O", 0.0954, 0.324, 0.6266], ["O", 0.9745, 0.4728, 0.9068], ["O", 0.4359, 0.7758, 0.8712], ["O", 0.7614, 0.0672, 0.951], ["O", 0.5476, 0.4886, 0.812], ["O", 0.995, 0.9181, 0.7933], ["Ta", 0.1601, 0.7421, 0.8608], ["O", 0.3055, 0.9103, 0.5287], ["O", 0.7242, 0.2168, 0.8315], ["O", 0.725, 0.2445, 0.5386], ["Ta", 0.2756, 0.9939, 0.4812], ["O", 0.6157, 0.7041, 0.8254], ["O", 0.2782, 0.2088, 0.7324], ["Ta", 0.3985, 0.2535, 0.7001], ["O", 0.4887, 0.5432, 0.8867], ["O", 0.5721, 0.1085, 0.9006], ["O", 0.9489, 0.1822, 0.9357], ["O", 0.5698, 0.9343, 0.842], ["Ta", 0.8908, 0.019, 0.9267], ["O", 0.8112, 0.968, 0.5632], ["O", 0.8391, 0.4064, 0.4679], ["O", 0.1581, 0.1273, 0.6579], ["O", 0.3477, 0.9536, 0.9582], ["O", 0.3673, 0.6332, 0.8103], ["Ta", 0.1752, 0.9779, 0.6389], ["O", 0.1583, 0.1614, 0.9794], ["O", 0.192, 0.1686, 0.8991], ["O", 0.8277, 0.3829, 0.6949], ["O", 0.6099, 0.5825, 0.9793], ["O", 0.66, 0.9908, 0.4922], ["O", 0.6819, 0.5105, 0.7433], ["Ta", 0.4984, 0.615, 0.8389], ["O", 0.9976, 0.2249, 0.4941], ["O", 0.1648, 0.8765, 0.6769]]}, "definitions": "The barrier for holes is the channel's valence edge less the insulator's, and that for electrons is the insulator's conduction edge less the channel's. By our own rule, the glass's valence edge passes over one filled level for every 20 anions, which in oxides usually puts it 0.2 to 0.7 eV under the highest, and with nitrogen can put it further. Its conduction edge passes over up to as many empty levels that are spread over fewer than ten atoms.", "run_times": ["r²SCAN and HSE06 on the channel's crystal in our DFT code (8 atoms): 52 s on 16 vCPUs (AMD EPYC).", "melt, quench and vibrations of the glass with PET-MAD, 6 runs (107 atoms): 2,468 to 2,674 s each on 4 vCPUs (AMD EPYC).", "r²SCAN relaxation of the glass in our DFT code, 6 runs (107 atoms): 416 to 2,277 s each on 16 vCPUs (AMD EPYC, Intel Xeon).", "levels of the glass in our DFT code, once with HSE06 and twice with dielectric-dependent PBE0, 6 runs (107 atoms): 409 to 850 s each on 16 vCPUs (Intel Xeon).", "melt and quench of the insulator on the channel with PET-MAD, 10 runs (265 atoms): 716 to 1,541 s each on 16 vCPUs (AMD EPYC, Intel Xeon).", "r²SCAN relaxation of the stack in our DFT code, 10 runs (265 atoms): 433 to 1,535 s each on 16 vCPUs (AMD EPYC, Intel Xeon)."]}